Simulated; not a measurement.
{"formula": "Sr2PtSn3", "space_group": "Cm", "property": "Bader charges", "method": {"name": "r²SCAN, with Bader's analysis of the density", "program": "our DFT code", "known_error": "In our tests on over 100 crystals, our DFT code's and VASP's mean charges of an element differed by 0.01 e in the median, and by about 0.3 e at most, in perchlorates, where our DFT code's match a calculation with all the electrons."}, "notes": ["Sites are numbered by element in the order of the structure's list, and are given only where an element's atoms differ by 0.05 e or more.", "A Bader charge is not an oxidation state: in a salt it's usually smaller, and in an alloy it also counts how the atoms share the space.", "Our own script averages the atoms' charges, and gives any maximum of the density on a bond between two like atoms of a non-metal or metalloid to those atoms.", "Electrons between the atoms, as in an electride, count as an atom's unless the density has a maximum there.", "The values leave out spin–orbit coupling."], "values": {"mean_charges_e": {"Sr": 1.35, "Pt": -1.49, "Sn": -0.4}, "charges_of_unlike_sites_e": {"Sn1": -0.5, "Sn2": -0.53, "Sn3": -0.17}, "mean_basin_volumes_Å3": {"Sr": 20.2, "Pt": 31.3, "Sn": 31.0}}, "structure": {"cell": {"a": 11.385, "b": 4.938, "c": 8.037, "beta": 133.19}, "sites": [["Sr", "2a", 0, 0, 0], ["Sr", "2a", 0.1136, 0, 0.6075], ["Pt", "2a", 0.3747, 0, 0.5584], ["Sn", "2a", 0.3846, 0, 0.2201], ["Sn", "2a", 0.6794, 0, 0.9657], ["Sn", "2a", 0.7317, 0, 0.4035]], "relaxed_in": "r²SCAN", "starting_structure": "a calculated one from the Alexandria database"}, "ground_state": {"method": "r²SCAN", "program": "our DFT code", "energy_above_hull_meV_per_atom": 72, "magnetic_order": "none"}, "run_times": {"this_property": ["Our DFT code, r²SCAN single point with Bader charges (6 atoms, 560 k-points): 54 s on 4 vCPUs (Intel Xeon)."]}}